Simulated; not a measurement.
{"material": "amorphous Ca₀.₆Al₀.₄O₁.₂ on GaN", "family": "amorphous insulators on GaN and silicon carbide", "design": {"channel": "GaN", "host": "Ca", "guest": "Al", "share": 0.4, "nitrogen": 0}, "what": "one periodic stack of amorphous Ca₀.₆Al₀.₄O₁.₂ and GaN(0001), with two interfaces", "formula": "Al22Ca33Ga120H18N120O75", "method": "Quenched from the melt with the learned potential PET-MAD, and partly relaxed in r²SCAN with the channel's inner planes held. The barriers use this stack's line-up, HSE06 edges for the channel, and dielectric-dependent PBE0 edges for the vibrating glass. The channel is two mirrored halves, whose backs are capped with hydrogen and face each other across a gap.", "check_against_measurements": {"summary": "Barriers for holes were compared with 18 photoemission values from three groups, mostly of simple oxides on GaN. A change of insulator within one group's values was 0.63 eV off, against 1.03 eV for predicting no change, but among the metal oxides alone it was hardly better than predicting no change. Barriers for electrons failed the same check (1.6 eV off, no better than no change), and oxynitrides, the interface's own dipole and the other properties are unchecked.", "properties": {"barrier for holes": {"bar": "missed, with an error in a change of 0.63 eV, where 0.5 was allowed and predicting no change gives 1.03", "least_change_taken_as_resolved": "0.65 eV"}}, "failed": {"barrier for electrons": "an error in a change of 1.63 eV, against a bar of 0.50 and 1.60 for predicting no change"}}, "known_limit": "Against 12 measured cases on GaN and SiC, ten of this method's conduction edges were within about 0.8 eV, as often high as low. MgO's was about 3 eV too low, and that of an oxide of Al and Ti 1.5 eV too high. So a change in the barrier for electrons between insulators was no better than predicting none.", "caveats": ["By our own rule, a cell is partly crystallised if its cations' strongest Bragg peak is over half a perfect crystal's. Glassy ones have 0.15 to 0.4 of it, and some lie between.", "The hybrid's gaps of these glasses can miss those of real films by about 2 eV either way. Silica's is 9.9 eV against a measured 8.9 (Afanas'ev and Stesmans, 2000), and MgO's barriers on GaN are 2.3 eV for holes and 0.1 for electrons, against a measured 1.2 and 2.8 (Supardan and colleagues, 2019)."], "quench_ps": 14.1, "partly_crystallised": false, "strongest_bragg_peak_of_the_cations": 0.216, "barriers_ev": {"electrons": 1.811, "holes": 1.028}, "r2scan_gap_at_one_k_point_ev": 2.089, "largest_force_left_ev_angstrom": 0.058, "structure_from_learned_potential": {"lattice_angstrom": [[9.567, 5.524, 0.0], [-9.567, 5.524, 0.0], [0.0, 0.0, 49.496]], "sites_fractional": [["Ga", 0.9962, 0.4952, 0.5694], ["Ga", 0.1669, 0.8358, 0.5675], ["Ga", 0.9961, 0.9972, 0.5653], ["Ga", 0.1626, 0.3305, 0.5683], ["Ga", 0.3302, 0.6647, 0.56], ["Ga", 0.3316, 0.1654, 0.5646], ["Ga", 0.4987, 0.4969, 0.5645], ["Ga", 0.6617, 0.8216, 0.5681], ["Ga", 0.5035, 0.0025, 0.5693], ["Ga", 0.6634, 0.3327, 0.5669], ["Ga", 0.8329, 0.6626, 0.5673], ["Ga", 0.8316, 0.1656, 0.5659], ["N", 0.1635, 0.6666, 0.5546], ["N", 0.3362, 0.9989, 0.5545], ["N", 0.1633, 0.1664, 0.553], ["N", 0.3303, 0.4975, 0.5535], ["N", 0.4995, 0.8324, 0.5551], ["N", 0.497, 0.331, 0.5527], ["N", 0.6659, 0.662, 0.5531], ["N", 0.8256, 0.9933, 0.5545], ["N", 0.665, 0.1649, 0.5534], ["N", 0.8334, 0.4972, 0.5541], ["N", 0.9986, 0.8298, 0.5537], ["N", 0.0003, 0.3325, 0.5543], ["Ga", 0.1637, 0.6664, 0.5141], ["Ga", 0.3343, 0.9997, 0.5147], ["Ga", 0.1661, 0.167, 0.5141], ["Ga", 0.3326, 0.4977, 0.5135], ["Ga", 0.5023, 0.8358, 0.5143], ["Ga", 0.5003, 0.3327, 0.5137], ["Ga", 0.6675, 0.6667, 0.5141], ["Ga", 0.8323, 0.9993, 0.5147], ["Ga", 0.6663, 0.1666, 0.5145], ["Ga", 0.8333, 0.4995, 0.5149], ["Ga", 0.9995, 0.8325, 0.5144], ["Ga", 0.0003, 0.3336, 0.5148], ["N", 0.0, 0.5, 0.5015], ["N", 0.1667, 0.8333, 0.5015], ["N", 0.0, 0.0, 0.5015], ["N", 0.1667, 0.3333, 0.5015], ["N", 0.3333, 0.6667, 0.5015], ["N", 0.3333, 0.1667, 0.5015], ["N", 0.5, 0.5, 0.5015], ["N", 0.6667, 0.8333, 0.5015], ["N", 0.5, 0.0, 0.5015], ["N", 0.6667, 0.3333, 0.5015], ["N", 0.8333, 0.6667, 0.5015], ["N", 0.8333, 0.1667, 0.5015], ["Ga", 0.0, 0.5, 0.4619], ["Ga", 0.1667, 0.8333, 0.4619], ["Ga", 0.0, 0.0, 0.4619], ["Ga", 0.1667, 0.3333, 0.4619], ["Ga", 0.3333, 0.6667, 0.4619], ["Ga", 0.3333, 0.1667, 0.4619], ["Ga", 0.5, 0.5, 0.4619], ["Ga", 0.6667, 0.8333, 0.4619], ["Ga", 0.5, 0.0, 0.4619], ["Ga", 0.6667, 0.3333, 0.4619], ["Ga", 0.8333, 0.6667, 0.4619], ["Ga", 0.8333, 0.1667, 0.4619], ["N", 0.1667, 0.6667, 0.449], ["N", 0.3333, 1.0, 0.449], ["N", 0.1667, 0.1667, 0.449], ["N", 0.3333, 0.5, 0.449], ["N", 0.5, 0.8333, 0.449], ["N", 0.5, 0.3333, 0.449], ["N", 0.6667, 0.6667, 0.449], ["N", 0.8333, 1.0, 0.449], ["N", 0.6667, 0.1667, 0.449], ["N", 0.8333, 0.5, 0.449], ["N", 0.0, 0.8333, 0.449], ["N", 1.0, 0.3333, 0.449], ["Ga", 0.1667, 0.6667, 0.4094], ["Ga", 0.3333, 1.0, 0.4094], ["Ga", 0.1667, 0.1667, 0.4094], ["Ga", 0.3333, 0.5, 0.4094], ["Ga", 0.5, 0.8333, 0.4094], ["Ga", 0.5, 0.3333, 0.4094], ["Ga", 0.6667, 0.6667, 0.4094], ["Ga", 0.8333, 1.0, 0.4094], ["Ga", 0.6667, 0.1667, 0.4094], ["Ga", 0.8333, 0.5, 0.4094], ["Ga", 0.0, 0.8333, 0.4094], ["Ga", 1.0, 0.3333, 0.4094], ["N", 0.0, 0.5, 0.3965], ["N", 0.1667, 0.8333, 0.3965], ["N", 0.0, 0.0, 0.3965], ["N", 0.1667, 0.3333, 0.3965], ["N", 0.3333, 0.6667, 0.3965], ["N", 0.3333, 0.1667, 0.3965], ["N", 0.5, 0.5, 0.3965], ["N", 0.6667, 0.8333, 0.3965], ["N", 0.5, 0.0, 0.3965], ["N", 0.6667, 0.3333, 0.3965], ["N", 0.8333, 0.6667, 0.3965], ["N", 0.8333, 0.1667, 0.3965], ["Ga", 0.0, 0.5, 0.357], ["Ga", 0.1667, 0.8333, 0.357], ["Ga", 0.0, 0.0, 0.357], ["Ga", 0.1667, 0.3333, 0.357], ["Ga", 0.3333, 0.6667, 0.357], ["Ga", 0.3333, 0.1667, 0.357], ["Ga", 0.5, 0.5, 0.357], ["Ga", 0.6667, 0.8333, 0.357], ["Ga", 0.5, 0.0, 0.357], ["Ga", 0.6667, 0.3333, 0.357], ["Ga", 0.8333, 0.6667, 0.357], ["Ga", 0.8333, 0.1667, 0.357], ["N", 0.1667, 0.6667, 0.344], ["N", 0.3333, 1.0, 0.344], ["N", 0.1667, 0.1667, 0.344], ["N", 0.3333, 0.5, 0.344], ["N", 0.5, 0.8333, 0.344], ["N", 0.5, 0.3333, 0.344], ["N", 0.6667, 0.6667, 0.344], ["N", 0.8333, 1.0, 0.344], ["N", 0.6667, 0.1667, 0.344], ["N", 0.8333, 0.5, 0.344], ["N", 0.0, 0.8333, 0.344], ["N", 1.0, 0.3333, 0.344], ["H", 0.3333, 1.0, 0.3234], ["H", 0.1667, 0.1667, 0.3234], ["H", 0.3333, 0.5, 0.3234], ["H", 0.5, 0.8333, 0.3234], ["H", 0.6667, 0.6667, 0.3234], ["H", 0.6667, 0.1667, 0.3234], ["H", 0.8333, 0.5, 0.3234], ["H", 0.0, 0.8333, 0.3234], ["H", 1.0, 0.3333, 0.3234], ["Ga", 0.0031, 0.501, 0.9995], ["Ga", 0.1634, 0.8326, 0.9969], ["Ga", 0.0062, 0.0083, 0.0013], ["Ga", 0.1716, 0.3354, 0.9979], ["Ga", 0.3336, 0.6668, 0.995], ["Ga", 0.3391, 0.1662, 0.0028], ["Ga", 0.496, 0.4961, 0.0014], ["Ga", 0.6733, 0.8347, 0.9991], ["Ga", 0.5014, 0.9975, 0.9996], ["Ga", 0.6666, 0.3291, 0.0008], ["Ga", 0.8296, 0.6624, 0.0024], ["Ga", 0.8367, 0.1674, 0.0034], ["N", 0.1694, 0.6697, 0.0113], ["N", 0.3324, 0.9937, 0.0127], ["N", 0.1725, 0.1722, 0.014], ["N", 0.3314, 0.5021, 0.0121], ["N", 0.5022, 0.8302, 0.0109], ["N", 0.5052, 0.3348, 0.0139], ["N", 0.6651, 0.6651, 0.0137], ["N", 0.836, 0.9989, 0.0139], ["N", 0.6654, 0.1644, 0.0141], ["N", 0.8337, 0.4973, 0.0132], ["N", 0.998, 0.8335, 0.0119], ["N", 0.0069, 0.3367, 0.0126], ["Ga", 0.1682, 0.6678, 0.0511], ["Ga", 0.3329, 0.9979, 0.0522], ["Ga", 0.1674, 0.1684, 0.0529], ["Ga", 0.3321, 0.5007, 0.0517], ["Ga", 0.4996, 0.8319, 0.0512], ["Ga", 0.5012, 0.3341, 0.0531], ["Ga", 0.6662, 0.6668, 0.0528], ["Ga", 0.8332, 0.9988, 0.053], ["Ga", 0.6656, 0.1661, 0.053], ["Ga", 0.8336, 0.4991, 0.0527], ["Ga", 0.0009, 0.8337, 0.0521], ["Ga", 0.0024, 0.3349, 0.0523], ["N", 0.0, 0.5, 0.0654], ["N", 0.1667, 0.8333, 0.0654], ["N", 0.0, 0.0, 0.0654], ["N", 0.1667, 0.3333, 0.0654], ["N", 0.3333, 0.6667, 0.0654], ["N", 0.3333, 0.1667, 0.0654], ["N", 0.5, 0.5, 0.0654], ["N", 0.6667, 0.8333, 0.0654], ["N", 0.5, 0.0, 0.0654], ["N", 0.6667, 0.3333, 0.0654], ["N", 0.8333, 0.6667, 0.0654], ["N", 0.8333, 0.1667, 0.0654], ["Ga", 0.0, 0.5, 0.1049], ["Ga", 0.1667, 0.8333, 0.1049], ["Ga", 0.0, 0.0, 0.1049], ["Ga", 0.1667, 0.3333, 0.1049], ["Ga", 0.3333, 0.6667, 0.1049], ["Ga", 0.3333, 0.1667, 0.1049], ["Ga", 0.5, 0.5, 0.1049], ["Ga", 0.6667, 0.8333, 0.1049], ["Ga", 0.5, 0.0, 0.1049], ["Ga", 0.6667, 0.3333, 0.1049], ["Ga", 0.8333, 0.6667, 0.1049], ["Ga", 0.8333, 0.1667, 0.1049], ["N", 0.1667, 0.6667, 0.1179], ["N", 0.3333, 1.0, 0.1179], ["N", 0.1667, 0.1667, 0.1179], ["N", 0.3333, 0.5, 0.1179], ["N", 0.5, 0.8333, 0.1179], ["N", 0.5, 0.3333, 0.1179], ["N", 0.6667, 0.6667, 0.1179], ["N", 0.8333, 1.0, 0.1179], ["N", 0.6667, 0.1667, 0.1179], ["N", 0.8333, 0.5, 0.1179], ["N", 0.0, 0.8333, 0.1179], ["N", 1.0, 0.3333, 0.1179], ["Ga", 0.1667, 0.6667, 0.1574], ["Ga", 0.3333, 1.0, 0.1574], ["Ga", 0.1667, 0.1667, 0.1574], ["Ga", 0.3333, 0.5, 0.1574], ["Ga", 0.5, 0.8333, 0.1574], ["Ga", 0.5, 0.3333, 0.1574], ["Ga", 0.6667, 0.6667, 0.1574], ["Ga", 0.8333, 1.0, 0.1574], ["Ga", 0.6667, 0.1667, 0.1574], ["Ga", 0.8333, 0.5, 0.1574], ["Ga", 0.0, 0.8333, 0.1574], ["Ga", 1.0, 0.3333, 0.1574], ["N", 0.0, 0.5, 0.1703], ["N", 0.1667, 0.8333, 0.1703], ["N", 0.0, 0.0, 0.1703], ["N", 0.1667, 0.3333, 0.1703], ["N", 0.3333, 0.6667, 0.1703], ["N", 0.3333, 0.1667, 0.1703], ["N", 0.5, 0.5, 0.1703], ["N", 0.6667, 0.8333, 0.1703], ["N", 0.5, 0.0, 0.1703], ["N", 0.6667, 0.3333, 0.1703], ["N", 0.8333, 0.6667, 0.1703], ["N", 0.8333, 0.1667, 0.1703], ["Ga", 0.0, 0.5, 0.2099], ["Ga", 0.1667, 0.8333, 0.2099], ["Ga", 0.0, 0.0, 0.2099], ["Ga", 0.1667, 0.3333, 0.2099], ["Ga", 0.3333, 0.6667, 0.2099], ["Ga", 0.3333, 0.1667, 0.2099], ["Ga", 0.5, 0.5, 0.2099], ["Ga", 0.6667, 0.8333, 0.2099], ["Ga", 0.5, 0.0, 0.2099], ["Ga", 0.6667, 0.3333, 0.2099], ["Ga", 0.8333, 0.6667, 0.2099], ["Ga", 0.8333, 0.1667, 0.2099], ["N", 0.1667, 0.6667, 0.2228], ["N", 0.3333, 1.0, 0.2228], ["N", 0.1667, 0.1667, 0.2228], ["N", 0.3333, 0.5, 0.2228], ["N", 0.5, 0.8333, 0.2228], ["N", 0.5, 0.3333, 0.2228], ["N", 0.6667, 0.6667, 0.2228], ["N", 0.8333, 1.0, 0.2228], ["N", 0.6667, 0.1667, 0.2228], ["N", 0.8333, 0.5, 0.2228], ["N", 0.0, 0.8333, 0.2228], ["N", 1.0, 0.3333, 0.2228], ["H", 0.3333, 1.0, 0.2434], ["H", 0.1667, 0.1667, 0.2434], ["H", 0.3333, 0.5, 0.2434], ["H", 0.5, 0.8333, 0.2434], ["H", 0.6667, 0.6667, 0.2434], ["H", 0.6667, 0.1667, 0.2434], ["H", 0.8333, 0.5, 0.2434], ["H", 0.0, 0.8333, 0.2434], ["H", 1.0, 0.3333, 0.2434], ["O", 0.3614, 0.3254, 0.6494], ["Ca", 0.7422, 0.6615, 0.7773], ["O", 0.7412, 0.2523, 0.6474], ["Al", 0.6123, 0.9641, 0.7479], ["O", 0.6415, 0.3196, 0.7978], ["O", 0.823, 0.0497, 0.6653], ["O", 0.3393, 0.2081, 0.7496], ["O", 0.6513, 0.139, 0.7564], ["Ca", 0.4727, 0.6566, 0.8529], ["O", 0.2549, 0.1848, 0.6963], ["O", 0.2495, 0.8741, 0.9034], ["O", 0.6101, 0.377, 0.7013], ["Al", 0.8641, 0.7352, 0.8373], ["O", 0.8916, 0.9629, 0.9083], ["Ca", 0.5939, 0.3396, 0.6546], ["Ca", 0.7375, 0.6019, 0.6936], ["O", 0.6336, 0.5884, 0.6515], ["Ca", 0.8133, 0.9792, 0.6242], ["O", 0.5341, 0.8206, 0.6713], ["O", 0.0381, 0.048, 0.9643], ["O", 0.4794, 0.8105, 0.8853], ["O", 0.5705, 0.34, 0.875], ["O", 0.1251, 0.9174, 0.721], ["O", 0.7057, 0.8176, 0.9624], ["Ca", 0.5903, 0.2142, 0.8423], ["Ca", 0.067, 0.6384, 0.8472], ["O", 0.7993, 0.8282, 0.6977], ["Al", 0.6553, 0.6268, 0.6172], ["O", 0.9819, 0.5092, 0.9628], ["Ca", 0.3391, 0.2735, 0.8818], ["O", 0.1802, 0.8484, 0.7867], ["Al", 0.2108, 0.2386, 0.7663], ["O", 0.6904, 0.3214, 0.9618], ["O", 0.7195, 0.1293, 0.9186], ["O", 0.4921, 0.484, 0.6024], ["O", 0.3152, 0.4602, 0.8813], ["O", 0.4387, 0.8271, 0.7483], ["Ca", 0.1366, 0.4135, 0.7218], ["Al", 0.0645, 0.0853, 0.8267], ["O", 0.1441, 0.122, 0.8579], ["Al", 0.1497, 0.4463, 0.8777], ["Ca", 0.0626, 0.7265, 0.7485], ["O", 0.5753, 0.5404, 0.7497], ["Al", 0.6854, 0.1872, 0.7898], ["Ca", 0.372, 0.8612, 0.805], ["Ca", 0.714, 0.5703, 0.888], ["O", 0.8249, 0.17, 0.6032], ["Ca", 0.0945, 0.9415, 0.886], ["O", 0.984, 0.8986, 0.8215], ["Al", 0.6472, 0.6435, 0.952], ["Ca", 0.4247, 0.5855, 0.6617], ["O", 0.1472, 0.0169, 0.6493], ["Ca", 0.3599, 0.7531, 0.7065], ["O", 0.7021, 0.8986, 0.768], ["Al", 0.7047, 0.9102, 0.6861], ["O", 0.3033, 0.1678, 0.6019], ["O", 0.2793, 0.8199, 0.8474], ["Ca", 0.6074, 0.3406, 0.7483], ["Al", 0.2052, 0.0946, 0.7264], ["O", 0.5232, 0.0198, 0.9622], ["O", 0.2212, 0.1349, 0.9181], ["Ca", 0.9431, 0.8532, 0.9431], ["O", 0.1435, 0.8397, 0.9597], ["Al", 0.8209, 0.4581, 0.7954], ["Ca", 0.9024, 0.1068, 0.8754], ["Ca", 0.3554, 0.5153, 0.9325], ["O", 0.7963, 0.6282, 0.9632], ["Al", 0.8252, 0.4897, 0.9507], ["O", 0.6389, 0.3058, 0.6027], ["O", 0.1281, 0.6163, 0.7177], ["Ca", 0.3429, 0.0119, 0.9387], ["Al", 0.0683, 0.5885, 0.6838], ["O", 0.1705, 0.8635, 0.6046], ["Al", 0.0759, 0.921, 0.7898], ["O", 0.8674, 0.5971, 0.8181], ["O", 0.0045, 0.4043, 0.6799], ["O", 0.3195, 0.6602, 0.9578], ["O", 0.8137, 0.6482, 0.6042], ["Ca", 0.6902, 0.9043, 0.8124], ["Al", 0.3357, 0.3328, 0.6152], ["O", 0.943, 0.8397, 0.7662], ["O", 0.4657, 0.721, 0.8101], ["Ca", 0.3986, 0.9077, 0.6452], ["Ca", 0.4197, 0.3979, 0.7179], ["O", 0.1866, 0.3224, 0.9591], ["Al", 0.3147, 0.7959, 0.881], ["O", 0.078, 0.4296, 0.8442], ["O", 0.1776, 0.6131, 0.8877], ["O", 0.6503, 0.7776, 0.6047], ["O", 0.9353, 0.7255, 0.868], ["O", 0.702, 0.7238, 0.8393], ["Ca", 0.6424, 0.8784, 0.9187], ["Al", 0.2994, 0.1555, 0.6647], ["Ca", 0.8754, 0.9523, 0.7384], ["O", 0.2133, 0.6975, 0.6619], ["O", 0.4273, 0.1101, 0.6597], ["O", 0.6117, 0.6465, 0.9178], ["O", 0.8702, 0.3238, 0.7995], ["Al", 0.1555, 0.01, 0.6147], ["O", 0.8431, 0.5205, 0.9165], ["Al", 0.208, 0.1758, 0.9519], ["O", 0.4974, 0.5059, 0.9646], ["Ca", 0.8036, 0.3251, 0.8952], ["Ca", 0.9886, 0.339, 0.634], ["O", 0.0182, 0.3126, 0.8976], ["Ca", 0.0164, 0.8807, 0.683], ["Ca", 0.0076, 0.6687, 0.6289], ["O", 0.7952, 0.2386, 0.8548], ["O", 0.9313, 0.1275, 0.8277], ["O", 0.0019, 0.9977, 0.6022], ["O", 0.3476, 0.1742, 0.9664], ["Ca", 0.1444, 0.6666, 0.9339], ["O", 0.8389, 0.525, 0.7632], ["O", 0.8265, 0.1623, 0.9672], ["Ca", 0.9635, 0.1749, 0.9351], ["O", 0.9474, 0.6477, 0.6751], ["O", 0.0132, 0.505, 0.6055], ["Al", 0.9274, 0.287, 0.8304], ["O", 0.5353, 0.0117, 0.6063], ["Ca", 0.7845, 0.2105, 0.6879], ["Al", 0.6844, 0.1584, 0.9518], ["Ca", 0.4362, 0.6308, 0.7672], ["O", 0.0846, 0.1474, 0.74], ["O", 0.596, 0.0508, 0.8121], ["O", 0.6955, 0.9993, 0.7155], ["O", 0.2494, 0.4092, 0.762], ["O", 0.3493, 0.5416, 0.703], ["O", 0.1498, 0.1163, 0.7947], ["Al", 0.6768, 0.182, 0.6158], ["O", 0.1903, 0.3476, 0.6054]]}, "structure_after_r2scan": {"lattice_angstrom": [[9.567, 5.524, 0.0], [-9.567, 5.524, 0.0], [0.0, 0.0, 49.496]], "sites_fractional": [["Ga", 0.9971, 0.4957, 0.57], ["Ga", 0.1671, 0.8362, 0.5678], ["Ga", 0.9971, 0.9979, 0.5659], ["Ga", 0.1635, 0.3311, 0.5686], ["Ga", 0.3308, 0.6652, 0.5605], ["Ga", 0.3323, 0.1662, 0.5651], ["Ga", 0.4994, 0.4978, 0.5649], ["Ga", 0.6625, 0.8229, 0.5684], ["Ga", 0.5047, 0.0036, 0.5696], ["Ga", 0.6639, 0.3333, 0.567], ["Ga", 0.8331, 0.6633, 0.5676], ["Ga", 0.8324, 0.1665, 0.5664], ["N", 0.164, 0.667, 0.5548], ["N", 0.3368, 0.9997, 0.5547], ["N", 0.1639, 0.1666, 0.5532], ["N", 0.3312, 0.4982, 0.5536], ["N", 0.5002, 0.8334, 0.5552], ["N", 0.4973, 0.3318, 0.5528], ["N", 0.6663, 0.6628, 0.5533], ["N", 0.8269, 0.9944, 0.5548], ["N", 0.6659, 0.1658, 0.5535], ["N", 0.8341, 0.4982, 0.5544], ["N", 0.9989, 0.8306, 0.5539], ["N", 0.001, 0.3332, 0.5545], ["Ga", 0.1637, 0.6665, 0.5144], ["Ga", 0.3344, 0.9999, 0.5149], ["Ga", 0.166, 0.167, 0.5143], ["Ga", 0.3326, 0.4977, 0.5137], ["Ga", 0.5023, 0.8359, 0.5145], ["Ga", 0.5003, 0.3328, 0.5139], ["Ga", 0.6676, 0.6667, 0.5143], ["Ga", 0.8325, 0.9994, 0.5149], ["Ga", 0.6665, 0.1668, 0.5147], ["Ga", 0.8335, 0.4997, 0.5151], ["Ga", 0.9994, 0.8326, 0.5147], ["Ga", 0.0004, 0.3337, 0.5151], ["N", 0.0, 0.5, 0.5015], ["N", 0.1667, 0.8333, 0.5015], ["N", 0.0, 0.0, 0.5015], ["N", 0.1667, 0.3333, 0.5015], ["N", 0.3333, 0.6667, 0.5015], ["N", 0.3333, 0.1667, 0.5015], ["N", 0.5, 0.5, 0.5015], ["N", 0.6667, 0.8333, 0.5015], ["N", 0.5, 0.0, 0.5015], ["N", 0.6667, 0.3333, 0.5015], ["N", 0.8333, 0.6667, 0.5015], ["N", 0.8333, 0.1667, 0.5015], ["Ga", 0.0, 0.5, 0.4619], ["Ga", 0.1667, 0.8333, 0.4619], ["Ga", 0.0, 0.0, 0.4619], ["Ga", 0.1667, 0.3333, 0.4619], ["Ga", 0.3333, 0.6667, 0.4619], ["Ga", 0.3333, 0.1667, 0.4619], ["Ga", 0.5, 0.5, 0.4619], ["Ga", 0.6667, 0.8333, 0.4619], ["Ga", 0.5, 0.0, 0.4619], ["Ga", 0.6667, 0.3333, 0.4619], ["Ga", 0.8333, 0.6667, 0.4619], ["Ga", 0.8333, 0.1667, 0.4619], ["N", 0.1667, 0.6667, 0.449], ["N", 0.3333, 1.0, 0.449], ["N", 0.1667, 0.1667, 0.449], ["N", 0.3333, 0.5, 0.449], ["N", 0.5, 0.8333, 0.449], ["N", 0.5, 0.3333, 0.449], ["N", 0.6667, 0.6667, 0.449], ["N", 0.8333, 1.0, 0.449], ["N", 0.6667, 0.1667, 0.449], ["N", 0.8333, 0.5, 0.449], ["N", 0.0, 0.8333, 0.449], ["N", 1.0, 0.3333, 0.449], ["Ga", 0.1667, 0.6667, 0.4094], ["Ga", 0.3333, 1.0, 0.4094], ["Ga", 0.1667, 0.1667, 0.4094], ["Ga", 0.3333, 0.5, 0.4094], ["Ga", 0.5, 0.8333, 0.4094], ["Ga", 0.5, 0.3333, 0.4094], ["Ga", 0.6667, 0.6667, 0.4094], ["Ga", 0.8333, 1.0, 0.4094], ["Ga", 0.6667, 0.1667, 0.4094], ["Ga", 0.8333, 0.5, 0.4094], ["Ga", 0.0, 0.8333, 0.4094], ["Ga", 1.0, 0.3333, 0.4094], ["N", 0.0, 0.5, 0.3965], ["N", 0.1667, 0.8333, 0.3965], ["N", 0.0, 0.0, 0.3965], ["N", 0.1667, 0.3333, 0.3965], ["N", 0.3333, 0.6667, 0.3965], ["N", 0.3333, 0.1667, 0.3965], ["N", 0.5, 0.5, 0.3965], ["N", 0.6667, 0.8333, 0.3965], ["N", 0.5, 0.0, 0.3965], ["N", 0.6667, 0.3333, 0.3965], ["N", 0.8333, 0.6667, 0.3965], ["N", 0.8333, 0.1667, 0.3965], ["Ga", 0.0, 0.5, 0.357], ["Ga", 0.1667, 0.8333, 0.357], ["Ga", 0.0, 0.0, 0.357], ["Ga", 0.1667, 0.3333, 0.357], ["Ga", 0.3333, 0.6667, 0.357], ["Ga", 0.3333, 0.1667, 0.357], ["Ga", 0.5, 0.5, 0.357], ["Ga", 0.6667, 0.8333, 0.357], ["Ga", 0.5, 0.0, 0.357], ["Ga", 0.6667, 0.3333, 0.357], ["Ga", 0.8333, 0.6667, 0.357], ["Ga", 0.8333, 0.1667, 0.357], ["N", 0.1667, 0.6667, 0.344], ["N", 0.3333, 1.0, 0.344], ["N", 0.1667, 0.1667, 0.344], ["N", 0.3333, 0.5, 0.344], ["N", 0.5, 0.8333, 0.344], ["N", 0.5, 0.3333, 0.344], ["N", 0.6667, 0.6667, 0.344], ["N", 0.8333, 1.0, 0.344], ["N", 0.6667, 0.1667, 0.344], ["N", 0.8333, 0.5, 0.344], ["N", 0.0, 0.8333, 0.344], ["N", 1.0, 0.3333, 0.344], ["H", 0.3333, 1.0, 0.3234], ["H", 0.1667, 0.1667, 0.3234], ["H", 0.3333, 0.5, 0.3234], ["H", 0.5, 0.8333, 0.3234], ["H", 0.6667, 0.6667, 0.3234], ["H", 0.6667, 0.1667, 0.3234], ["H", 0.8333, 0.5, 0.3234], ["H", 0.0, 0.8333, 0.3234], ["H", 1.0, 0.3333, 0.3234], ["Ga", 0.0024, 0.5029, 0.9996], ["Ga", 0.1629, 0.8354, 0.9967], ["Ga", 0.0064, 0.0111, 0.0009], ["Ga", 0.1715, 0.3379, 0.9977], ["Ga", 0.3327, 0.6692, 0.9954], ["Ga", 0.3388, 0.168, 0.0025], ["Ga", 0.4942, 0.4977, 0.0015], ["Ga", 0.6728, 0.8357, 0.9999], ["Ga", 0.502, 0.0003, 0.999], ["Ga", 0.6671, 0.332, 0.0006], ["Ga", 0.829, 0.6643, 0.0028], ["Ga", 0.8357, 0.1683, 0.0022], ["N", 0.1683, 0.6718, 0.0114], ["N", 0.3331, 0.996, 0.0124], ["N", 0.1729, 0.1745, 0.0139], ["N", 0.3302, 0.504, 0.0124], ["N", 0.5024, 0.8332, 0.011], ["N", 0.5051, 0.3365, 0.0137], ["N", 0.6639, 0.6658, 0.0141], ["N", 0.8363, 0.0016, 0.0137], ["N", 0.666, 0.167, 0.0137], ["N", 0.8333, 0.499, 0.0134], ["N", 0.9977, 0.836, 0.0119], ["N", 0.0055, 0.3373, 0.0122], ["Ga", 0.1679, 0.6682, 0.0511], ["Ga", 0.333, 0.9982, 0.0519], ["Ga", 0.1675, 0.1687, 0.0527], ["Ga", 0.3317, 0.5008, 0.0517], ["Ga", 0.4995, 0.8325, 0.0512], ["Ga", 0.5012, 0.3342, 0.0529], ["Ga", 0.6659, 0.6667, 0.0529], ["Ga", 0.8334, 0.9995, 0.0528], ["Ga", 0.6658, 0.1663, 0.0527], ["Ga", 0.8335, 0.4992, 0.0527], ["Ga", 0.0009, 0.8342, 0.052], ["Ga", 0.0021, 0.3347, 0.052], ["N", 0.0, 0.5, 0.0654], ["N", 0.1667, 0.8333, 0.0654], ["N", 0.0, 0.0, 0.0654], ["N", 0.1667, 0.3333, 0.0654], ["N", 0.3333, 0.6667, 0.0654], ["N", 0.3333, 0.1667, 0.0654], ["N", 0.5, 0.5, 0.0654], ["N", 0.6667, 0.8333, 0.0654], ["N", 0.5, 0.0, 0.0654], ["N", 0.6667, 0.3333, 0.0654], ["N", 0.8333, 0.6667, 0.0654], ["N", 0.8333, 0.1667, 0.0654], ["Ga", 0.0, 0.5, 0.1049], ["Ga", 0.1667, 0.8333, 0.1049], ["Ga", 0.0, 0.0, 0.1049], ["Ga", 0.1667, 0.3333, 0.1049], ["Ga", 0.3333, 0.6667, 0.1049], ["Ga", 0.3333, 0.1667, 0.1049], ["Ga", 0.5, 0.5, 0.1049], ["Ga", 0.6667, 0.8333, 0.1049], ["Ga", 0.5, 0.0, 0.1049], ["Ga", 0.6667, 0.3333, 0.1049], ["Ga", 0.8333, 0.6667, 0.1049], ["Ga", 0.8333, 0.1667, 0.1049], ["N", 0.1667, 0.6667, 0.1179], ["N", 0.3333, 1.0, 0.1179], ["N", 0.1667, 0.1667, 0.1179], ["N", 0.3333, 0.5, 0.1179], ["N", 0.5, 0.8333, 0.1179], ["N", 0.5, 0.3333, 0.1179], ["N", 0.6667, 0.6667, 0.1179], ["N", 0.8333, 1.0, 0.1179], ["N", 0.6667, 0.1667, 0.1179], ["N", 0.8333, 0.5, 0.1179], ["N", 0.0, 0.8333, 0.1179], ["N", 1.0, 0.3333, 0.1179], ["Ga", 0.1667, 0.6667, 0.1574], ["Ga", 0.3333, 1.0, 0.1574], ["Ga", 0.1667, 0.1667, 0.1574], ["Ga", 0.3333, 0.5, 0.1574], ["Ga", 0.5, 0.8333, 0.1574], ["Ga", 0.5, 0.3333, 0.1574], ["Ga", 0.6667, 0.6667, 0.1574], ["Ga", 0.8333, 1.0, 0.1574], ["Ga", 0.6667, 0.1667, 0.1574], ["Ga", 0.8333, 0.5, 0.1574], ["Ga", 0.0, 0.8333, 0.1574], ["Ga", 1.0, 0.3333, 0.1574], ["N", 0.0, 0.5, 0.1703], ["N", 0.1667, 0.8333, 0.1703], ["N", 0.0, 0.0, 0.1703], ["N", 0.1667, 0.3333, 0.1703], ["N", 0.3333, 0.6667, 0.1703], ["N", 0.3333, 0.1667, 0.1703], ["N", 0.5, 0.5, 0.1703], ["N", 0.6667, 0.8333, 0.1703], ["N", 0.5, 0.0, 0.1703], ["N", 0.6667, 0.3333, 0.1703], ["N", 0.8333, 0.6667, 0.1703], ["N", 0.8333, 0.1667, 0.1703], ["Ga", 0.0, 0.5, 0.2099], ["Ga", 0.1667, 0.8333, 0.2099], ["Ga", 0.0, 0.0, 0.2099], ["Ga", 0.1667, 0.3333, 0.2099], ["Ga", 0.3333, 0.6667, 0.2099], ["Ga", 0.3333, 0.1667, 0.2099], ["Ga", 0.5, 0.5, 0.2099], ["Ga", 0.6667, 0.8333, 0.2099], ["Ga", 0.5, 0.0, 0.2099], ["Ga", 0.6667, 0.3333, 0.2099], ["Ga", 0.8333, 0.6667, 0.2099], ["Ga", 0.8333, 0.1667, 0.2099], ["N", 0.1667, 0.6667, 0.2228], ["N", 0.3333, 1.0, 0.2228], ["N", 0.1667, 0.1667, 0.2228], ["N", 0.3333, 0.5, 0.2228], ["N", 0.5, 0.8333, 0.2228], ["N", 0.5, 0.3333, 0.2228], ["N", 0.6667, 0.6667, 0.2228], ["N", 0.8333, 1.0, 0.2228], ["N", 0.6667, 0.1667, 0.2228], ["N", 0.8333, 0.5, 0.2228], ["N", 0.0, 0.8333, 0.2228], ["N", 1.0, 0.3333, 0.2228], ["H", 0.3333, 1.0, 0.2434], ["H", 0.1667, 0.1667, 0.2434], ["H", 0.3333, 0.5, 0.2434], ["H", 0.5, 0.8333, 0.2434], ["H", 0.6667, 0.6667, 0.2434], ["H", 0.6667, 0.1667, 0.2434], ["H", 0.8333, 0.5, 0.2434], ["H", 0.0, 0.8333, 0.2434], ["H", 1.0, 0.3333, 0.2434], ["O", 0.3643, 0.328, 0.6498], ["Ca", 0.7586, 0.673, 0.7749], ["O", 0.7484, 0.2639, 0.6472], ["Al", 0.6262, 0.9763, 0.7486], ["O", 0.6454, 0.3244, 0.7978], ["O", 0.8293, 0.0672, 0.6652], ["O", 0.3597, 0.2151, 0.7504], ["O", 0.6675, 0.1513, 0.757], ["Ca", 0.464, 0.6714, 0.852], ["O", 0.2712, 0.1837, 0.6968], ["O", 0.2574, 0.8871, 0.9006], ["O", 0.6266, 0.3816, 0.7005], ["Al", 0.8609, 0.7465, 0.8378], ["O", 0.8853, 0.9739, 0.9091], ["Ca", 0.602, 0.3504, 0.654], ["Ca", 0.7436, 0.6122, 0.695], ["O", 0.6366, 0.5962, 0.6521], ["Ca", 0.8155, 0.9812, 0.6253], ["O", 0.5468, 0.8332, 0.6722], ["O", 0.038, 0.053, 0.9641], ["O", 0.493, 0.8211, 0.8889], ["O", 0.5861, 0.3553, 0.8755], ["O", 0.1647, 0.9201, 0.7219], ["O", 0.7056, 0.8174, 0.9635], ["Ca", 0.5825, 0.2207, 0.8417], ["Ca", 0.0886, 0.6762, 0.8396], ["O", 0.8188, 0.8463, 0.6971], ["Al", 0.6555, 0.6302, 0.6177], ["O", 0.9802, 0.5121, 0.963], ["Ca", 0.3492, 0.2853, 0.8815], ["O", 0.1674, 0.8349, 0.7953], ["Al", 0.2257, 0.2416, 0.7663], ["O", 0.6917, 0.3277, 0.9615], ["O", 0.7198, 0.145, 0.9168], ["O", 0.4936, 0.4863, 0.6029], ["O", 0.3126, 0.463, 0.8791], ["O", 0.4505, 0.8406, 0.75], ["Ca", 0.1481, 0.4189, 0.7217], ["Al", 0.0749, 0.0989, 0.8278], ["O", 0.185, 0.1221, 0.8543], ["Al", 0.1485, 0.4562, 0.878], ["Ca", 0.0777, 0.7298, 0.7507], ["O", 0.5974, 0.5548, 0.7455], ["Al", 0.6967, 0.1961, 0.7908], ["Ca", 0.3888, 0.8616, 0.8032], ["Ca", 0.7173, 0.5925, 0.8867], ["O", 0.8255, 0.1706, 0.6036], ["Ca", 0.1005, 0.9565, 0.8858], ["O", 0.9647, 0.9099, 0.82], ["Al", 0.6446, 0.643, 0.9526], ["Ca", 0.4281, 0.6008, 0.6624], ["O", 0.1541, 0.0193, 0.6499], ["Ca", 0.3687, 0.7662, 0.7078], ["O", 0.7202, 0.9131, 0.768], ["Al", 0.7194, 0.9261, 0.6864], ["O", 0.3044, 0.1694, 0.6024], ["O", 0.3144, 0.7917, 0.8472], ["Ca", 0.624, 0.3467, 0.7473], ["Al", 0.2296, 0.096, 0.7273], ["O", 0.5246, 0.0258, 0.9615], ["O", 0.2204, 0.1441, 0.9177], ["Ca", 0.9345, 0.8588, 0.9425], ["O", 0.1433, 0.8464, 0.9597], ["Al", 0.8224, 0.466, 0.7961], ["Ca", 0.8465, 0.102, 0.8776], ["Ca", 0.3556, 0.5318, 0.9307], ["O", 0.7938, 0.63, 0.9643], ["Al", 0.826, 0.4973, 0.9505], ["O", 0.6408, 0.3088, 0.6028], ["O", 0.1379, 0.6199, 0.7191], ["Ca", 0.3421, 0.0163, 0.9376], ["Al", 0.0786, 0.595, 0.6851], ["O", 0.1685, 0.8626, 0.6049], ["Al", 0.0759, 0.9248, 0.7914], ["O", 0.8567, 0.6103, 0.8166], ["O", 0.0109, 0.4111, 0.6808], ["O", 0.3184, 0.668, 0.9586], ["O", 0.8135, 0.65, 0.6047], ["Ca", 0.7045, 0.9094, 0.8125], ["Al", 0.3373, 0.3351, 0.6158], ["O", 0.963, 0.8496, 0.7643], ["O", 0.4885, 0.7265, 0.807], ["Ca", 0.4081, 0.9127, 0.646], ["Ca", 0.4297, 0.4011, 0.7171], ["O", 0.1869, 0.3286, 0.9591], ["Al", 0.3254, 0.7952, 0.883], ["O", 0.0759, 0.4596, 0.8455], ["O", 0.1979, 0.6184, 0.8939], ["O", 0.651, 0.7808, 0.6051], ["O", 0.953, 0.7433, 0.8658], ["O", 0.702, 0.7331, 0.8455], ["Ca", 0.6423, 0.8843, 0.9224], ["Al", 0.3091, 0.1589, 0.6645], ["Ca", 0.8894, 0.9675, 0.7382], ["O", 0.2289, 0.7026, 0.6641], ["O", 0.4388, 0.1173, 0.6587], ["O", 0.6135, 0.6526, 0.9188], ["O", 0.8776, 0.336, 0.801], ["Al", 0.1575, 0.0108, 0.6153], ["O", 0.8487, 0.5416, 0.9169], ["Al", 0.208, 0.182, 0.9515], ["O", 0.4916, 0.5093, 0.9648], ["Ca", 0.7959, 0.3472, 0.8935], ["Ca", 0.9882, 0.337, 0.6355], ["O", 0.0089, 0.3158, 0.8952], ["Ca", 0.0383, 0.8875, 0.6854], ["Ca", 0.0042, 0.6677, 0.6296], ["O", 0.7876, 0.2498, 0.8541], ["O", 0.9523, 0.1536, 0.8328], ["O", 0.0037, 0.9992, 0.6029], ["O", 0.3453, 0.1758, 0.9661], ["Ca", 0.1399, 0.672, 0.9343], ["O", 0.8494, 0.5311, 0.7634], ["O", 0.8226, 0.1606, 0.9659], ["Ca", 0.9703, 0.1896, 0.9336], ["O", 0.9587, 0.6556, 0.6764], ["O", 0.014, 0.5058, 0.6061], ["Al", 0.9337, 0.3055, 0.8328], ["O", 0.5375, 0.0151, 0.6066], ["Ca", 0.7842, 0.2249, 0.6886], ["Al", 0.6847, 0.1661, 0.9505], ["Ca", 0.4514, 0.6357, 0.7648], ["O", 0.1049, 0.1466, 0.7398], ["O", 0.606, 0.055, 0.8121], ["O", 0.7073, 0.0112, 0.716], ["O", 0.2655, 0.4125, 0.7611], ["O", 0.3616, 0.5518, 0.7041], ["O", 0.155, 0.1199, 0.7948], ["Al", 0.6792, 0.1859, 0.6163], ["O", 0.192, 0.3489, 0.6056]]}, "definitions": "The barrier for holes is the channel's valence edge less the insulator's, and that for electrons is the insulator's conduction edge less the channel's. By our own rule, the glass's valence edge passes over one filled level for every 20 anions, which in oxides usually puts it 0.2 to 0.7 eV under the highest, and with nitrogen can put it further. Its conduction edge passes over up to as many empty levels that are spread over fewer than ten atoms.", "run_times": ["r²SCAN and HSE06 on the channel's crystal (4 atoms): 11 s on 16 vCPUs (Intel Xeon).", "melt, quench and vibrations of the glass with PET-MAD, 6 runs (121 atoms): 2,445 to 3,901 s each on 4 vCPUs (AMD EPYC).", "r²SCAN relaxation of the glass in the DFT code, 6 runs (121 atoms): 90 to 848 s each on 16 vCPUs (AMD EPYC).", "levels of the glass in the DFT code, once with HSE06 and twice with dielectric-dependent PBE0, 6 runs (121 atoms): 281 to 535 s each on 16 vCPUs (AMD EPYC, Intel Xeon).", "melt and quench of the insulator on the channel with PET-MAD, 10 runs (298 atoms): 1,036 to 2,084 s each on 16 vCPUs (AMD EPYC, Intel Xeon).", "r²SCAN relaxation of the stack in the DFT code, 10 runs (388 atoms): 437 to 1,023 s each on 16 vCPUs (Intel Xeon)."]}